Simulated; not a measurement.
{"formula": "Li3Ni3IO8", "space_group": "R-3m", "property": "relaxed structure and formation energy", "method": {"name": "r²SCAN+U (U = 2.4 eV on Ni)", "program": "dft", "known_error": "On oxides and halides with a U in our tests, it missed measured formation enthalpies by 0.03 eV per atom and volumes by 1% on average. Its competing phases and elements may have used any of our builds. Put on one zero, their energies agreed within 0.13 meV per atom in nine of ten, but about one magnetic run in fifty ended in another state."}, "notes": ["A learned potential took the relaxation's first steps, and DFT finished it. No distortion of lower symmetry was looked for, except any that an order of spins or orbitals brings, so the crystal may be unstable against one.", "The values with spin–orbit coupling rest on a further run, with no atom moved and the spins started along c. All the others leave it out.", "The hull is built from a list of measured and predicted phases of these elements, in the same method. Most of those were relaxed by a learned potential and then loosely by DFT, which in a few left the potential's cell as it was.", "The energies of the metals with a U, and of O₂, F₂ and Cl₂, each have a shift that is fitted to measured formation enthalpies.", "A label such as O1 counts that element's sites, in the structure's order.", "The formation energy is relative to bcc Li, Ni's fitted energy, solid I₂ and O₂'s fitted energy.", "Our list of phases has no other structure of this formula, so none was compared.", "Its gap is called direct or indirect in the zone of the magnetic cell, which is twice as large as the crystal's primitive cell and folds its bands.", "In our tests on oxides of divalent Mn or Ni, the gap in r²SCAN with a U was mostly too narrow, by up to 1.8 eV.", "r²SCAN+U can choose the wrong magnetic order, or give one to a crystal that really has none."], "caution": "Some of these results are doubtful; see the notes after them.", "values": {"formation_energy_eV_per_atom": -1.343, "energy_above_hull_meV_per_atom": 55, "band_gap_eV": 1.62, "gap_is_direct": true, "least_direct_gap_eV": 1.62, "density_g_per_cm3": 4.94, "volume_Å3_per_atom": 10.12, "magnetic_order": "antiferromagnetic", "kind_of_order_is_decided_in_this_method": false, "net_moment_μB_per_formula_unit": 0.0, "formation_energy_with_spin_orbit_eV_per_atom": -1.337, "band_gap_with_spin_orbit_eV": 1.62, "dimensions_of_bonding": 3, "is_polar": false, "nearest_neighbours_Å": {"I–O": 1.89, "Ni–O": 2.03, "Li–O": 2.12}, "neighbours": {"Li": "6 O (4 at 2.12 and 2 at 2.21 Å) [LiO₆ octahedron, angles 78 to 102°]", "Ni": "6 O (2 at 2.03 and 4 at 2.14 Å) [NiO₆ octahedron, angles 77 to 103°]", "I": "6 O at 1.89 Å [IO₆ octahedron]", "O1": "3 Ni at 2.03 Å and 3 Li at 2.21 Å", "O2": "1 I at 1.89 Å, 2 Li at 2.12 Å and 2 Ni at 2.14 Å"}, "shortest_distances_of_other_pairs_Å": {"Li–Ni": 2.98, "Li–Li": 3.01, "Ni–Ni": 3.01}, "lowest_mixture_of_other_formulas": [{"formula": "Li5IO6", "space_group": "P3_112", "share_of_atoms": 0.4, "formation_energy_eV_per_atom": -1.758, "structure_is_from": "the Materials Project"}, {"formula": "LiNi2IO6", "space_group": "R3", "share_of_atoms": 0.333, "formation_energy_eV_per_atom": -1.098, "structure_is_from": "Alexandria"}, {"formula": "NiO", "space_group": "Fm-3m", "share_of_atoms": 0.267, "formation_energy_eV_per_atom": -1.234, "structure_is_from": "the Materials Project"}], "energy_above_that_mixture_meV_per_atom": 55}, "structure": {"cell": {"a": 6.016, "c": 14.534}, "sites": [["Li", "9d", 0.5, 0, 0.5], ["Ni", "9e", 0.5, 0, 0], ["I", "3a", 0, 0, 0], ["O", "6c", 0, 0, 0.2612], ["O", "18h", 0.1481, 0.8519, 0.0746]], "relaxed_in": "r²SCAN+U (U = 2.4 eV on Ni)", "before_relaxation": {"source": "a calculated one from the Alexandria database", "space_group": "R-3m", "cell": {"a": 6.073, "c": 14.711}, "sites": [["Li", "9d", 0.5, 0, 0.5], ["Ni", "9e", 0.5, 0, 0], ["I", "3a", 0, 0, 0], ["O", "6c", 0, 0, 0.2617], ["O", "18h", 0.1484, 0.8516, 0.0747]]}}, "notes_on_the_results": {"notes": ["Through its 6 O, Li shares edges with 4 Li, 4 Ni and 2 I, and corners with 6 Ni. Through its 6 O, Ni shares edges with 4 Li, 4 Ni and 2 I, and corners with 6 Li. Through its 6 O, I shares edges with 6 Li and 6 Ni.", "The magnetic order is undecided, since the lowest states are too close to rank with confidence.", "The gap depends on the order: in r²SCAN+U and on the same k-points, another state, with a net moment of 6.0 μB per formula unit, has a gap that is 0.12 eV narrower.", "Occupations of the d shells' natural orbitals, out of 1 for each spin, with U = 2.4 eV on Ni: Ni, majority 1.00 × 4, 0.99 and minority 1.00 × 2, 0.99, 0.19, 0.11."]}, "run_times": {"relaxation_and_ground_state": ["The learned potential PET-OMat, first guess at the structure, which DFT may not use (15 atoms): 7 s on 4 vCPUs (AMD EPYC).", "r²SCAN+U single point, 5 runs: from 7 s (15 atoms, 4×4×4 k-mesh, light settings) to 17 s (15 atoms, 4×4×4 k-mesh, spin-polarised) on 4 vCPUs (Intel Xeon), summing to 63 s.", "r²SCAN+U single point, 7 runs (spin-polarised): from 5 s (15 atoms, 7×7×7 k-mesh) to 17 s (30 atoms, 200 k-points) on 16 vCPUs, summing to 80 s.", "r²SCAN+U relaxation (15 atoms, 4×4×4 k-mesh, spin-polarised, 6 steps): 14 s on 16 vCPUs (Intel Xeon).", "r²SCAN+U single point with band energies, 2 runs (30 atoms, 200 k-points, spin-polarised): 24 s (bands at 3 k-points) and 37 s (bands at 39 k-points) on 16 vCPUs (Intel Xeon).", "r²SCAN+U single point with band energies (30 atoms, 25 k-points, bands at 7 k-points, spin-polarised): 28 s on 4 vCPUs (Intel Xeon).", "r²SCAN+U+SOC single point with band energies (30 atoms, 25 k-points, bands at 7 k-points): 11 s on 16 vCPUs (AMD EPYC).", "Together these used 51 vCPU-minutes."]}}